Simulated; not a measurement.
{"material": "amorphous Si₀.₆Dy₀.₄O₁.₅₄N₀.₁₇ on GaN", "family": "amorphous insulators on GaN and silicon carbide", "design": {"channel": "GaN", "host": "Si", "guest": "Dy", "share": 0.4, "nitrogen": 0.1}, "what": "one cell of amorphous Si₀.₆Dy₀.₄O₁.₅₄N₀.₁₇", "formula": "Dy16N6O63Si24", "method": "Quenched from the melt with the learned potential PET-MAD, which also gave the vibrations, and relaxed with its cell in r²SCAN (our DFT code). The gap with vibrations is from one snapshot, so its difference from the gap at rest is noisy. A gap is at Γ. It passes over one filled level for every 20 anions, and up to as many empty ones that are spread over fewer than ten atoms. The optical permittivity is from r²SCAN in VASP.", "check_against_measurements": {"summary": "Barriers for holes were compared with 18 photoemission values from three groups, mostly of simple oxides on GaN. A change of insulator within one group's values was 0.63 eV off, against 1.03 eV for predicting no change, but among the metal oxides alone it was hardly better than predicting no change. Barriers for electrons failed the same check (1.6 eV off, no better than no change), and oxynitrides, the interface's own dipole and the other properties are unchecked.", "properties": {"barrier for holes": {"bar": "missed, with an error in a change of 0.63 eV, where 0.5 was allowed and predicting no change gives 1.03", "least_change_taken_as_resolved": "0.65 eV"}}, "failed": {"barrier for electrons": "an error in a change of 1.63 eV, against a bar of 0.50 and 1.60 for predicting no change"}}, "known_limit": "Against 12 measured cases on GaN and SiC, ten of this method's conduction edges were within about 0.8 eV, as often high as low. MgO's was about 3 eV too low, and that of an oxide of Al and Ti 1.5 eV too high. So a change in the barrier for electrons between insulators was no better than predicting none. Where our DFT code holds a lanthanide's 4f shell in the core, it uses pslibrary's PAW files with an added f projector. That projector was set by agreement with VASP, so a repeat in VASP isn't wholly independent.", "caveats": ["The learned potential treated Dy as Y. DFT has Dy with its 4f shell in the core, so the edges leave out any 4f levels.", "By our own rule, a cell is partly crystallised if its cations' strongest Bragg peak is over half a perfect crystal's. Glassy ones have 0.15 to 0.4 of it, and some lie between.", "The hybrid's gaps of these glasses can miss those of real films by about 2 eV either way. Silica's is 9.9 eV against a measured 8.9 (Afanas'ev and Stesmans, 2000), and MgO's barriers on GaN are 2.3 eV for holes and 0.1 for electrons, against a measured 1.2 and 2.8 (Supardan and colleagues, 2019)."], "quench_ps": 13.8, "partly_crystallised": false, "density_g_cm3": 4.797, "optical_permittivity_zz": 2.961, "gap_ev": {"r2scan": 4.378, "hse06": 5.373, "dielectric_dependent_pbe0": 6.906, "dielectric_dependent_pbe0_with_vibrations": 6.478}, "cations": {"Dy": {"anions_around": 6.5, "median_bond_angstrom": 2.324}, "Si": {"anions_around": 4.042, "median_bond_angstrom": 1.637}}, "largest_force_left_ev_angstrom": 0.058, "structure_from_learned_potential": {"lattice_angstrom": [[11.571, 0.0, 0.0], [0.0, 11.571, 0.0], [0.0, 0.0, 11.571]], "sites_fractional": [["Dy", 0.8054, 0.7139, 0.8856], ["O", 0.7907, 0.484, 0.6866], ["N", 0.4266, 0.0942, 0.8086], ["Dy", 0.7253, 0.147, 0.4463], ["O", 0.8023, 0.4309, 0.1077], ["O", 0.3991, 0.4325, 0.1669], ["O", 0.1278, 0.6012, 0.6658], ["O", 0.6815, 0.3088, 0.9843], ["O", 0.6653, 0.784, 0.3591], ["O", 0.6543, 0.9287, 0.1626], ["Si", 0.8963, 0.9598, 0.945], ["O", 0.1509, 0.7198, 0.0563], ["O", 0.0668, 0.7539, 0.2719], ["O", 0.4665, 0.6339, 0.2594], ["O", 0.7013, 0.6972, 0.725], ["Dy", 0.9621, 0.1397, 0.6348], ["Si", 0.4249, 0.5556, 0.9122], ["O", 0.1766, 0.4386, 0.1532], ["Dy", 0.6223, 0.5309, 0.7636], ["Si", 0.475, 0.5469, 0.1467], ["O", 0.9492, 0.2623, 0.9943], ["Dy", 0.7901, 0.4895, 0.2982], ["Si", 0.043, 0.1883, 0.9202], ["Si", 0.2014, 0.1622, 0.4555], ["Si", 0.5854, 0.86, 0.0616], ["O", 0.8152, 0.8331, 0.5161], ["O", 0.4276, 0.2635, 0.9672], ["O", 0.7806, 0.2781, 0.7821], ["Si", 0.5404, 0.0192, 0.854], ["Si", 0.6198, 0.399, 0.4759], ["O", 0.16, 0.9257, 0.1482], ["O", 0.5548, 0.2975, 0.7842], ["O", 0.6948, 0.314, 0.5733], ["Si", 0.5705, 0.8649, 0.4329], ["Dy", 0.8276, 0.2342, 0.1315], ["O", 0.3177, 0.9321, 0.6371], ["Si", 0.7781, 0.9788, 0.1949], ["O", 0.7566, 0.1035, 0.2539], ["N", 0.3195, 0.6815, 0.537], ["O", 0.2956, 0.4326, 0.3636], ["Si", 0.0702, 0.7321, 0.6991], ["Dy", 0.1711, 0.1016, 0.1873], ["O", 0.1083, 0.4005, 0.9215], ["O", 0.7894, 0.0794, 0.6203], ["Dy", 0.1723, 0.4107, 0.7549], ["Si", 0.1625, 0.7927, 0.1762], ["Si", 0.0126, 0.6385, 0.3329], ["Si", 0.8034, 0.3492, 0.6611], ["O", 0.9809, 0.539, 0.2398], ["Dy", 0.4965, 0.6242, 0.4537], ["N", 0.4408, 0.8421, 0.3724], ["O", 0.082, 0.211, 0.7847], ["Si", 0.8072, 0.7976, 0.3799], ["Si", 0.6663, 0.2464, 0.8563], ["Dy", 0.2487, 0.866, 0.4777], ["O", 0.3107, 0.2769, 0.765], ["Si", 0.4177, 0.7743, 0.2483], ["O", 0.6116, 0.5112, 0.1348], ["O", 0.5425, 0.4761, 0.9309], ["O", 0.5282, 0.9541, 0.9757], ["O", 0.6674, 0.7662, 0.0036], ["O", 0.2796, 0.7553, 0.243], ["O", 0.742, 0.5333, 0.9183], ["O", 0.9184, 0.1435, 0.4431], ["O", 0.9673, 0.8413, 0.9785], ["N", 0.6788, 0.5334, 0.4661], ["O", 0.3128, 0.243, 0.4908], ["O", 0.9766, 0.6251, 0.9523], ["O", 0.6527, 0.1088, 0.8712], ["O", 0.8914, 0.3244, 0.3048], ["O", 0.1252, 0.7632, 0.829], ["Si", 0.4304, 0.2376, 0.8326], ["O", 0.246, 0.453, 0.5684], ["O", 0.2255, 0.0498, 0.3762], ["Si", 0.2795, 0.3891, 0.2339], ["Si", 0.9779, 0.2206, 0.3434], ["O", 0.1473, 0.1165, 0.5767], ["O", 0.9804, 0.059, 0.894], ["O", 0.4595, 0.6405, 0.8055], ["O", 0.6545, 0.3228, 0.3622], ["O", 0.8474, 0.8924, 0.282], ["O", 0.1059, 0.6002, 0.4369], ["O", 0.5623, 0.9188, 0.7584], ["O", 0.5609, 0.7868, 0.5551], ["O", 0.1602, 0.1658, 0.9961], ["O", 0.313, 0.4828, 0.8775], ["O", 0.4706, 0.8158, 0.129], ["Dy", 0.2665, 0.3341, 0.0078], ["Si", 0.2054, 0.5929, 0.5414], ["O", 0.9295, 0.3199, 0.6152], ["O", 0.6204, 0.9888, 0.4692], ["O", 0.1047, 0.8193, 0.5983], ["N", 0.4783, 0.424, 0.5123], ["Dy", 0.817, 0.6402, 0.5783], ["O", 0.4152, 0.6147, 0.0397], ["Dy", 0.003, 0.4677, 0.0602], ["Dy", 0.4302, 0.7941, 0.6921], ["Si", 0.6817, 0.4541, 0.0183], ["Dy", 0.7232, 0.9128, 0.6617], ["N", 0.8759, 0.6674, 0.3809], ["O", 0.8445, 0.0098, 0.0695], ["O", 0.9948, 0.1556, 0.219], ["O", 0.8102, 0.914, 0.8458], ["Dy", 0.2537, 0.0838, 0.7338], ["O", 0.9338, 0.7123, 0.7181], ["O", 0.2819, 0.2533, 0.2031], ["Si", 0.0604, 0.7367, 0.952], ["Si", 0.343, 0.3811, 0.4872], ["O", 0.1098, 0.2487, 0.3887]]}, "structure_after_r2scan": {"lattice_angstrom": [[11.129, 0.131, -0.531], [0.131, 11.72, -0.148], [-0.531, -0.148, 11.616]], "sites_fractional": [["Dy", 0.7781, 0.7044, 0.8711], ["O", 0.7849, 0.5056, 0.6764], ["N", 0.404, 0.088, 0.7871], ["Dy", 0.7142, 0.1501, 0.4354], ["O", 0.8196, 0.4212, 0.0892], ["O", 0.421, 0.4484, 0.1868], ["O", 0.135, 0.6301, 0.6746], ["O", 0.6766, 0.3032, 0.973], ["O", 0.6752, 0.8059, 0.3452], ["O", 0.6519, 0.9242, 0.1541], ["Si", 0.8961, 0.9407, 0.9655], ["O", 0.1237, 0.7067, 0.0824], ["O", 0.094, 0.7559, 0.3093], ["O", 0.5103, 0.6551, 0.2415], ["O", 0.6508, 0.6787, 0.7168], ["Dy", 0.9775, 0.1625, 0.6261], ["Si", 0.4138, 0.5515, 0.9086], ["O", 0.1899, 0.4433, 0.1588], ["Dy", 0.5943, 0.5011, 0.7457], ["Si", 0.4933, 0.5531, 0.1426], ["O", 0.9305, 0.1996, 0.9658], ["Dy", 0.7966, 0.505, 0.2774], ["Si", 0.0474, 0.1291, 0.9304], ["Si", 0.2197, 0.1762, 0.4708], ["Si", 0.5732, 0.8664, 0.0445], ["O", 0.8274, 0.8523, 0.5182], ["O", 0.422, 0.2489, 0.9595], ["O", 0.7455, 0.3153, 0.7713], ["Si", 0.534, 0.0219, 0.8303], ["Si", 0.624, 0.3983, 0.4701], ["O", 0.1828, 0.9141, 0.1925], ["O", 0.5192, 0.2916, 0.7718], ["O", 0.7383, 0.3269, 0.5504], ["Si", 0.5777, 0.866, 0.4261], ["Dy", 0.8324, 0.2243, 0.1122], ["O", 0.3415, 0.9109, 0.61], ["Si", 0.7757, 0.9841, 0.1953], ["O", 0.7509, 0.1113, 0.2448], ["N", 0.3245, 0.6845, 0.5277], ["O", 0.3245, 0.4432, 0.3778], ["Si", 0.0586, 0.75, 0.7177], ["Dy", 0.1912, 0.1007, 0.1965], ["O", 0.0863, 0.3843, 0.925], ["O", 0.7995, 0.1044, 0.618], ["Dy", 0.1438, 0.4294, 0.7648], ["Si", 0.1684, 0.7805, 0.1971], ["Si", 0.017, 0.6448, 0.3463], ["Si", 0.8153, 0.3726, 0.6695], ["O", 0.9854, 0.5566, 0.2391], ["Dy", 0.4778, 0.612, 0.4271], ["N", 0.4414, 0.8526, 0.3527], ["O", 0.0711, 0.1179, 0.7947], ["Si", 0.8201, 0.8154, 0.3819], ["Si", 0.6475, 0.25, 0.8402], ["Dy", 0.2691, 0.87, 0.445], ["O", 0.2693, 0.2873, 0.7768], ["Si", 0.4289, 0.7794, 0.2273], ["O", 0.6308, 0.5065, 0.1263], ["O", 0.5325, 0.4646, 0.9252], ["O", 0.5263, 0.9638, 0.9546], ["O", 0.6457, 0.7656, 0.9858], ["O", 0.2986, 0.7197, 0.2319], ["O", 0.7326, 0.5283, 0.9076], ["O", 0.9178, 0.1618, 0.4369], ["O", 0.9269, 0.8087, 0.0053], ["N", 0.6728, 0.5253, 0.4271], ["O", 0.3315, 0.2601, 0.5123], ["O", 0.9657, 0.6103, 0.9351], ["O", 0.65, 0.1128, 0.8432], ["O", 0.8878, 0.3351, 0.2987], ["O", 0.1058, 0.7648, 0.8583], ["Si", 0.3976, 0.228, 0.8227], ["O", 0.2572, 0.4669, 0.5871], ["O", 0.2477, 0.07, 0.3857], ["Si", 0.3022, 0.3955, 0.2435], ["Si", 0.9813, 0.234, 0.3439], ["O", 0.1645, 0.1201, 0.5801], ["O", 0.0267, 0.9945, 0.962], ["O", 0.4367, 0.6219, 0.7951], ["O", 0.5967, 0.294, 0.3796], ["O", 0.8606, 0.9082, 0.2889], ["O", 0.1016, 0.5889, 0.4529], ["O", 0.5724, 0.9224, 0.7402], ["O", 0.5794, 0.7655, 0.5269], ["O", 0.1689, 0.1598, 0.0134], ["O", 0.2877, 0.4896, 0.8953], ["O", 0.4517, 0.8337, 0.1068], ["Dy", 0.2617, 0.3256, 0.0086], ["Si", 0.2111, 0.6027, 0.5567], ["O", 0.9577, 0.3427, 0.6731], ["O", 0.6197, 0.9881, 0.4798], ["O", 0.1042, 0.8607, 0.6585], ["N", 0.5007, 0.4418, 0.5491], ["Dy", 0.7721, 0.6579, 0.5645], ["O", 0.4242, 0.6167, 0.0344], ["Dy", 0.0093, 0.4785, 0.062], ["Dy", 0.4635, 0.7706, 0.6789], ["Si", 0.6839, 0.4473, 0.0034], ["Dy", 0.744, 0.9455, 0.6605], ["N", 0.8775, 0.6805, 0.382], ["O", 0.8375, 0.0079, 0.0743], ["O", 0.0087, 0.1669, 0.2229], ["O", 0.8159, 0.9198, 0.8463], ["Dy", 0.2291, 0.0097, 0.7202], ["O", 0.9154, 0.7226, 0.7094], ["O", 0.3004, 0.2605, 0.2155], ["Si", 0.0375, 0.7253, 0.9659], ["Si", 0.3581, 0.3954, 0.5126], ["O", 0.1153, 0.2642, 0.409]]}, "run_times": ["r²SCAN and HSE06 on the channel's crystal in our DFT code (4 atoms): 11 s on 16 vCPUs (Intel Xeon).", "melt, quench and vibrations of the glass with PET-MAD, 6 runs (109 atoms): 2,090 to 2,168 s each on 4 vCPUs (AMD EPYC).", "r²SCAN relaxation of the glass in our DFT code, 6 runs (109 atoms): 207 to 809 s each on 16 vCPUs (AMD EPYC, Intel Xeon).", "levels of the glass in our DFT code, once with HSE06 and twice with dielectric-dependent PBE0, 6 runs (109 atoms): 209 to 1,021 s each on 16 vCPUs (AMD EPYC, Intel Xeon).", "melt and quench of the insulator on the channel with PET-MAD, 10 runs (293 atoms): 909 to 2,349 s each on 16 vCPUs (AMD EPYC, Intel Xeon).", "r²SCAN relaxation of the stack in our DFT code, 10 runs (383 atoms): 430 to 835 s each on 16 vCPUs (AMD EPYC, Intel Xeon)."]}